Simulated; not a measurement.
{"reaction": "[Ru(SO₄)(H₂O)₅] + SO₄²⁻ ⇌ [Ru(SO₄)₂(H₂O)₄]²⁻ + H₂O", "what": "Binding of SO₄²⁻, to give Ru(II) with 2 × sulfate, at a net charge of −2", "ligand": {"name": "sulfate", "as_a_neutral_molecule": "H₂SO₄", "SMILES_without_its_movable_protons,_and_with_its_donors_numbered": "[O-:1]S([O-:2])(=[O:3])=[O:4]"}, "about": "An equilibrium in water at 25 °C and infinite dilution, of the sort that decides what wet etches, cleans and polishes dissolve and keep in solution. A complex here has one central atom, and is given in its lowest form found, with whatever number of bound waters that has. Ions and ligands are crossed to fill series, so many of these species would really precipitate, polymerise or react further, or form too slowly to be seen, and none of that is considered.", "series": ["Binding of SO₄²⁻, to give M(II) with 2 × sulfate, at a net charge of −2", "Binding of L, with a charge of −2, to give Ru(II) with 2 × L, at a net charge of −2", "Binding of SO₄²⁻, to give Ru(II) with n × sulfate, at a net charge of +2 − 2n"], "method": {"solvent": "There are two models of the water, both inside a continuum. The fuller one gives each solute 12 explicit outer waters, beyond any that are bound to its centre. The other has no outer waters. The continuum has no hydrogen bonds, and hydrates small or highly charged ions too weakly, so without outer waters a reaction that neutralises charge is often too favourable by many powers of ten.", "structures": "The learned potential OrbMol-v2, with a cheap continuum and corrections from DFT, searched the number of bound waters, the donors, the protons' places, the shape and the conformation. The lowest forms were then relaxed in B3LYP-D4 by PySCF, in C-PCM water with SMD's radii, with def2-SVP on H to F, def2-TZVP on heavier atoms (less the main groups' f functions), and diffuse functions on N, chalcogens and halogens. They were ranked by their free energy in ωB97M-V, the main method, less 8 kJ/mol for each bound water, which is our estimate of its gain from outer waters. The lowest was given outer waters, as were any close second and any likely form with one or two more bound waters, which may last only among outer ones. The lowest of those was then taken, by that method and the potential's vibrations, or by DFT's own where those were in doubt. It's used in every method. The model with no outer waters uses the form from which that cluster was begun, which needn't be its own lowest. Except under its clusters, a species is described below as it is with no outer waters.", "outer_waters": "The learned potential searched about 250 arrangements of the outer waters on that form, and B3LYP-D4 relaxed the whole of the likeliest cluster in which the solute keeps its protons and ligands. Its vibrations are from one-sided differences of DFT's forces, less the potential's estimate of their anharmonic error. A solute X has the chemical potential of X(H₂O)₁₂, less that of (H₂O)₁₂ at a twelfth of the liquid's concentration. One minimum so stands for the liquid's many arrangements. Bound waters may come off as it relaxes, which leaves more than 12 outer ones, and those further ones are subtracted at water's own chemical potential. The solute's conformation isn't searched again among the waters, so it may keep an inner hydrogen bond that they would really open. A free ligand, or an ion with only water's ligands, usually has the mean of two or three independent searches. Any CCSD(T) value with outer waters is ωB97M-V's, plus what CCSD(T) changes in the reaction without them, in which each proton is for this counted as H₃O⁺ less H₂O. There is none if a species has another form among the waters.", "free_energies": "All methods share the terms for nuclear motion: a rigid rotor with B3LYP-D4's unscaled harmonic vibrations, from differences of its forces, with Grimme's free-rotor entropy for modes under about 100 cm⁻¹. Small imaginary wavenumbers, which waters' nearly free turns often give, count as real. The terms include the spin's multiplicity and the symmetry number, which for a complex and its clusters is that of its donors on the nearest ideal polyhedron, halved if it's chiral and its ligand isn't. A linear complex has the whole molecule's, if that is larger. Other forms, conformers and orbital degeneracy aren't counted. Solutes are at 1 mol/L, and water is the pure liquid.", "stand_ins": "So it searched again, with a closed-shell element standing in for the centre, for the forms and outer waters of [Ru(SO₄)₂(H₂O)₄]²⁻. DFT relaxed both results with the real element, and the second was taken if it was clearly lower or a new form.", "energies": "Final energies are single points by PySCF, in the def2-TZVPD basis with density fitting, in SMD's continuum of water at 25 °C, with SMD18's radii for Br and I and at least 2 Å for each metal. Elements past Kr have def2's scalar-relativistic core potentials, and there is no other relativity, no spin–orbit coupling and no counterpoise correction. The second continuum is C-PCM, with 1.2 times the van der Waals radii (1.32 Å for H, and at least 2.4 Å for metals) and no surface tensions. The values in a vacuum are on the same structures. There most ions with two or more negative charges don't bind their last electrons, which only the basis holds in. ", "water": "With outer waters, a water molecule's chemical potential is the step from (H₂O)₁₂ to (H₂O)₁₃, by the means of about 16 searches of each. Without them, it's that of one molecule in the continuum, at 55.34 mol/L.", "properties": "Charges, spins and Wiberg's bond orders are of ωB97M-V's orbitals in SMD, in intrinsic atomic orbitals that are built on the free atoms' Hartree–Fock orbitals. The frontier levels are that calculation's too, where the lowest empty one is often a diffuse state, and the dipole is about the centre of mass.", "tests": "Of 464 species that were searched again with twice the starts, 13 came out over 14 kJ/mol lower with outer waters, which is 2.5 powers of ten in a constant, and 13 as much higher. The largest fall was 25 kJ/mol. Of 925 searches of outer waters on ions that had several, 1 ended over 25 kJ/mol above their middle one, or the lower of two. Such a stray is left out, but wouldn't be noticed in a complex with a ligand, which nearly always has only one. In 189 reactions with no outer waters, ωB97M-V/def2-QZVPPD was 2.9 kJ/mol from the main method on average (4.2% of their free energies' mean size). In 189 reactions with no outer waters, ωB97M-V by Psi4 was 0.9 kJ/mol from the main method on average (1.3% of their free energies' mean size).", "runs": "The runs below include those on rival forms, whose warnings needn't apply to the forms that are used."}, "doubts": ["Some of these results are doubtful; see the notes after them."], "results": [{"model": "with 12 outer waters", "equation": "[Ru(SO₄)(H₂O)₅] + SO₄²⁻ ⇌ [Ru(SO₄)₂(H₂O)₄]²⁻ + H₂O", "known_error": "Against 553 binding constants that were measured, or follow from measured constants, ωB97M-V's values with 12 outer waters were 2.5 powers of ten off on average (50% of their mean size), with a mean error of +1.8. The other methods' average misses were: PBE0-D3(BJ) 3.3, r²SCAN-D4 2.9, CCSD(T) 2.5 (on 131). Between like-charged cases that differ only in the ion or the ligand, the 2741 changes were off by 67% of their measured mean size, and 92% of the 1754 of a power of ten or more had the right sign. Within one oxidation state, the 2708 changes were off by 67% of their measured mean size, and 92% of the 1736 of a power of ten or more had the right sign. The check of ωB97M-V, whose marks were 2 powers of ten, 50% and 85%, was missed. For the 270 with a ligand that we class, like this one, as binding by one donor, the mean error was +0.3, with a standard deviation of 1.9. For the 9 with this case's charges, the mean error was +1.2, with a standard deviation of 2.5. For the 24 with this ligand, the mean error was +0.9, with a standard deviation of 1.7. Too few have this ion to give an error for those.", "scatter": "Independent searches of one solute's outer waters scatter by about 6 kJ/mol, which here is a standard deviation of about 1.5 in the value.", "log₁₀ K of binding": {"ωB97M-V": 3.0, "PBE0-D3(BJ)": 2.5, "r²SCAN-D4": 3.2}, "agreement": "The 3 methods agree in sign, and span 0.7, or 23% of ωB97M-V's value. They share the structures and the model of the water, whose errors aren't in that spread."}, {"model": "with no outer waters", "equation": "[Ru(SO₄)(H₂O)₅] + SO₄²⁻ ⇌ [Ru(SO₄)₂(H₂O)₄]²⁻ + H₂O", "known_error": "Against 553 binding constants that were measured, or follow from measured constants, ωB97M-V's values with no outer waters were 9.3 powers of ten off on average (185% of their mean size), with a mean error of +9.3. The other methods' average misses were: PBE0-D3(BJ) 10.0, r²SCAN-D4 10.1, LC-ωPBE-D3(BJ) 10.4, CCSD(T) 9.1 (on 188). Between like-charged cases that differ only in the ion or the ligand, the 2741 changes were off by 121% of their measured mean size, and 93% of the 1754 of a power of ten or more had the right sign. Within one oxidation state, the 2708 changes were off by 120% of their measured mean size, and 93% of the 1736 of a power of ten or more had the right sign. The check of ωB97M-V, whose marks were 2 powers of ten, 50% and 85%, was missed. For the 270 with a ligand that we class, like this one, as binding by one donor, the mean error was +6.9, with a standard deviation of 5.1. For the 9 with this case's charges, the mean error was +9.2, with a standard deviation of 4.6. For the 24 with this ligand, the mean error was +8.6, with a standard deviation of 3.5. Too few have this ion to give an error for those.", "log₁₀ K of binding": {"ωB97M-V": 8.0, "PBE0-D3(BJ)": 8.5, "r²SCAN-D4": 9.7, "LC-ωPBE-D3(BJ)": 7.6}, "agreement": "The 4 methods agree in sign, and span 2.1, or 26% of ωB97M-V's value. They share the structures and the model of the water, whose errors aren't in that spread.", "in_another_continuum": {"ωB97M-V in C-PCM": 12.3}}], "free_energy's_parts_kJ_per_mol": {"ωB97M-V energy in a vacuum": -489.8, "ωB97M-V SMD solvation": 422.7, "B3LYP-D4 nuclear motion, with spin and symmetry": 21.5, "total with no outer waters": -45.6, "ωB97M-V change to the model with outer waters": 28.3, "total with 12 outer waters": -17.4}, "species": [{"species": "[Ru(SO₄)(H₂O)₅]", "spin": "singlet", "spins_tried": ["singlet"], "coordination_number": 6, "shape": "octahedral", "opposite_each_other": ["H₂O and H₂O", "H₂O and H₂O", "H₂O and sulfuryl O of SO₄"], "bonds_to_the_centre": [{"donor": "sulfuryl O of SO₄", "B3LYP-D4_lengths_Å": [2.12], "ωB97M-V_bond_orders": [0.34]}, {"donor": "H₂O", "B3LYP-D4_lengths_Å": [2.136, 2.138, 2.146, 2.146, 2.159], "ωB97M-V_bond_orders": [0.31, 0.31, 0.28, 0.28, 0.27]}], "ωB97M-V_charges_e": {"Ru": 0.91, "SO₄": -1.58, "H₂O, on average": 0.13}, "most_positive_proton": {"on": "O", "ωB97M-V_charge_e": 0.434, "B3LYP-D4_bond_length_Å": 0.972}, "ωB97M-V_levels_eV": {"highest filled": -8.02, "lowest empty": 0.526}, "ωB97M-V_dipole_D": 24.68, "ωB97M-V_SMD_solvation_energy_kJ_per_mol": -296.9, "B3LYP-D4_zero_point_energy_kJ_per_mol": 379.5, "symmetry_number": 4, "searched": {"relaxations by the learned potential": 660, "constitutions ranked by DFT": 36, "forms that DFT began to relax": 7}, "its_clusters_with_outer_waters": [{"hydrogen_bonds_given_to_the_outer_waters": 8, "hydrogen_bonds_taken_from_them": 8, "ωB97M-V_charge_on_them_e": 0.15, "B3LYP-D4_bonds_to_the_centre_Å": {"sulfuryl O of SO₄": [2.115], "H₂O": [2.148, 2.152, 2.157, 2.159, 2.173]}, "ωB97M-V_chemical_potential_less_that_with_no_outer_waters_kJ_per_mol": -28.4}]}, {"species": "SO₄²⁻", "spin": "singlet", "ωB97M-V_most_negative_donor's_charge_e": -1.14, "ωB97M-V_levels_eV": {"highest filled": -9.054, "lowest empty": 1.174}, "ωB97M-V_dipole_D": 0.01, "ωB97M-V_SMD_solvation_energy_kJ_per_mol": -984.4, "B3LYP-D4_zero_point_energy_kJ_per_mol": 39.5, "symmetry_number": 12, "searched": {"relaxations by the learned potential": 176, "constitutions ranked by DFT": 1, "forms that DFT began to relax": 1}, "its_clusters_with_outer_waters": [{"hydrogen_bonds_given_to_the_outer_waters": 0, "hydrogen_bonds_taken_from_them": 10, "ωB97M-V_charge_on_them_e": -0.57, "ωB97M-V_chemical_potential_less_that_with_no_outer_waters_kJ_per_mol": -30.4}, {"hydrogen_bonds_given_to_the_outer_waters": 0, "hydrogen_bonds_taken_from_them": 9, "ωB97M-V_charge_on_them_e": -0.55, "ωB97M-V_chemical_potential_less_that_with_no_outer_waters_kJ_per_mol": -24.2}, {"hydrogen_bonds_given_to_the_outer_waters": 0, "hydrogen_bonds_taken_from_them": 10, "ωB97M-V_charge_on_them_e": -0.57, "ωB97M-V_chemical_potential_less_that_with_no_outer_waters_kJ_per_mol": -30.1}]}, {"species": "[Ru(SO₄)₂(H₂O)₄]²⁻", "spin": "singlet", "spins_tried": ["singlet"], "coordination_number": 6, "shape": "octahedral", "opposite_each_other": ["H₂O and H₂O", "H₂O and sulfuryl O of SO₄", "H₂O and sulfuryl O of SO₄"], "bonds_to_the_centre": [{"donor": "sulfuryl O of SO₄", "B3LYP-D4_lengths_Å": [2.138, 2.138], "ωB97M-V_bond_orders": [0.32, 0.32]}, {"donor": "H₂O", "B3LYP-D4_lengths_Å": [2.146, 2.151, 2.157, 2.157], "ωB97M-V_bond_orders": [0.29, 0.29, 0.28, 0.28]}], "ωB97M-V_charges_e": {"Ru": 0.88, "SO₄, on average": -1.6, "H₂O, on average": 0.08}, "most_positive_proton": {"on": "O", "ωB97M-V_charge_e": 0.422, "B3LYP-D4_bond_length_Å": 0.97}, "ωB97M-V_levels_eV": {"highest filled": -7.6, "lowest empty": 0.725}, "ωB97M-V_dipole_D": 14.91, "ωB97M-V_SMD_solvation_energy_kJ_per_mol": -827.8, "B3LYP-D4_zero_point_energy_kJ_per_mol": 361.3, "symmetry_number": 2, "searched": {"relaxations by the learned potential": 616, "constitutions ranked by DFT": 53, "forms that DFT began to relax": 18}, "B3LYP-D4_harmonic_wavenumbers_cm⁻¹": "41 46 78 104 114 119 125 139 166 174 199 234 236 246 264 266 270 365 368 378 384 395 405 410 421 449 450 471 476 574 575 598 600 616 622 656 675 684 696 923 929 932 940 957 972 984 992 1044 1045 1132 1134 1600 1601 1602 1605 3190 3191 3206 3219 3775 3777 3784 3786", "B3LYP-D4_atoms_Å": "Ru 0.000 0.000 0.000; O -1.450 1.234 -0.973; S -2.852 0.713 -1.221; O -3.613 1.748 -1.927; O -3.472 0.394 0.097; O -2.752 -0.532 -2.035; O 1.376 0.610 -1.518; S 2.768 1.082 -1.144; O 2.635 2.258 -0.238; O 3.458 -0.024 -0.419; O 3.485 1.435 -2.373; O -0.516 -1.687 -1.222; O 1.530 -1.156 0.987; O -1.450 -0.605 1.478; O 0.511 1.681 1.240; H 1.316 2.069 0.796; H 1.444 -2.106 0.809; H -2.326 -0.313 1.100; H -1.370 -1.407 -1.656; H 2.375 -0.869 0.538; H -0.172 2.369 1.197; H 0.122 -1.808 -1.944; H -1.511 -1.569 1.569", "its_clusters_with_outer_waters": [{"hydrogen_bonds_given_to_the_outer_waters": 4, "hydrogen_bonds_taken_from_them": 11, "ωB97M-V_charge_on_them_e": -0.32, "B3LYP-D4_bonds_to_the_centre_Å": {"sulfuryl O of SO₄": [2.123, 2.134], "H₂O": [2.15, 2.152, 2.153, 2.154]}, "ωB97M-V_chemical_potential_less_that_with_no_outer_waters_kJ_per_mol": -37.4}], "the_first_cluster's_B3LYP-D4_atoms_Å": "Ru 0.000 0.000 0.000; O -1.424 1.358 -0.799; S -2.729 0.879 -1.362; O -3.475 2.072 -1.812; O -3.474 0.152 -0.298; O -2.471 -0.044 -2.499; O 1.368 0.879 -1.382; S 2.854 0.842 -1.111; O 3.143 1.621 0.114; O 3.277 -0.568 -0.928; O 3.515 1.433 -2.298; O -0.480 -1.545 -1.419; O 1.429 -1.335 0.901; O -1.493 -0.803 1.329; O 0.572 1.506 1.423; H 1.531 1.630 1.262; H 1.047 -2.237 0.893; H -2.352 -0.593 0.890; H -1.196 -1.194 -1.998; H 2.225 -1.343 0.322; H 0.184 2.392 1.205; H 0.310 -1.746 -2.000; H -1.411 -1.779 1.315; O 0.319 3.009 -2.930; H -0.410 3.499 -2.475; H 0.621 2.326 -2.293; O -1.727 4.325 -1.621; H -2.377 3.591 -1.637; H -1.274 4.247 -0.751; O -0.688 0.972 -4.466; H -0.407 1.797 -4.003; H -1.300 0.549 -3.826; O 1.756 -2.082 -2.774; H 1.804 -1.411 -3.498; H 2.366 -1.713 -2.100; O 2.802 4.168 -2.849; H 3.232 3.298 -2.727; H 1.860 3.907 -2.986; O 1.942 0.055 -4.522; H 1.005 0.365 -4.495; H 2.424 0.637 -3.905; O -6.090 -0.607 -0.726; H -6.576 -0.416 0.091; H -5.154 -0.368 -0.526; O -0.166 4.028 0.676; H -0.340 4.639 1.409; H 0.765 4.229 0.379; O -0.508 -3.336 0.660; H -0.629 -2.979 -0.247; H -0.703 -4.283 0.615; O -6.158 1.557 -2.569; H -6.296 0.795 -1.966; H -5.232 1.816 -2.379; O 2.418 4.328 -0.070; H 2.545 4.443 -1.040; H 2.711 3.401 0.078; O 6.083 2.501 -1.989; H 5.991 3.159 -1.283; H 5.186 2.113 -2.079"}], "notes_on_the_results": {"doubts": ["[Ru(SO₄)(H₂O)₅]: It has an imaginary wavenumber of 111i cm⁻¹, which was counted as real, so it may not be a minimum."]}, "run_times": ["a search by a learned potential (OrbMol-v2, with a cheap continuum), with single points by B3LYP-D4 in C-PCM water in PySCF (21 atoms): 315 s on 16 vCPUs (AMD EPYC).", "relaxation of the likeliest forms by B3LYP-D4 in C-PCM water, in PySCF, 2 runs (21 atoms): 205 to 844 s each on 8 vCPUs (AMD EPYC).", "a search by a learned potential (OrbMol-v2, with a cheap continuum), with single points and forces by B3LYP-D4 in C-PCM water in PySCF, 3 runs (21 to 23 atoms): 390 to 903 s each on 16 vCPUs (AMD EPYC).", "a search by a learned potential (OrbMol-v2, with a cheap continuum), with single points by B3LYP-D4 in C-PCM water in PySCF, 2 runs (3 to 5 atoms): 18 to 42 s each on 8 vCPUs (AMD EPYC).", "relaxation of the likeliest forms by B3LYP-D4 in C-PCM water, in PySCF, 2 runs (3 to 5 atoms): 17 to 28 s each on 4 vCPUs (AMD EPYC).", "vibrations by B3LYP-D4 in C-PCM water, in PySCF, 2 runs (3 to 5 atoms): 5 to 33 s each on 4 vCPUs (AMD EPYC).", "def2-TZVPD single points in PySCF, in four functionals in SMD water, and in ωB97M-V also in C-PCM and a vacuum, 5 runs (3 to 21 atoms): 11 to 892 s each on 4 vCPUs (AMD EPYC, Intel Xeon).", "vibrations by B3LYP-D4 in C-PCM water, in PySCF, 2 runs (21 to 23 atoms): 540 to 1,311 s each on 16 vCPUs (Intel Xeon).", "a search of outer waters by a learned potential (OrbMol-v2, with a cheap continuum), 5 runs (41 to 59 atoms): 677 to 1,483 s each on 32 vCPUs (AMD EPYC).", "relaxation with outer waters by B3LYP-D4 in C-PCM water, in PySCF, 4 runs (41 to 57 atoms): 546 to 1,795 s each on 16 vCPUs (AMD EPYC, Intel Xeon).", "vibrations with outer waters by B3LYP-D4 in C-PCM water, in PySCF, 10 runs (41 to 59 atoms): 1,433 to 4,176 s each on 32 vCPUs (AMD EPYC, Intel Xeon).", "def2-TZVPD single points in PySCF, in three functionals in SMD water, 2 runs (57 to 59 atoms): 822 to 1,580 s each on 32 vCPUs (AMD EPYC).", "def2-TZVPD single points in PySCF, in three functionals in SMD water, 3 runs (41 atoms): 486 to 652 s each on 16 vCPUs (AMD EPYC).", "relaxation of the likeliest forms by B3LYP-D4 in C-PCM water, in PySCF, 2 runs (23 atoms): 697 to 1,226 s each on 16 vCPUs (AMD EPYC).", "a search by a learned potential (OrbMol-v2, with a cheap continuum and a closed-shell stand-in for the centre), with single points and forces by B3LYP-D4 in C-PCM water in PySCF (23 atoms): 1,498 s on 16 vCPUs (AMD EPYC).", "def2-TZVPD single points in PySCF, in four functionals in SMD water, and in ωB97M-V also in C-PCM and a vacuum, 4 runs (23 atoms): 733 to 1,375 s each on 8 vCPUs (AMD EPYC).", "relaxation with outer waters by B3LYP-D4 in C-PCM water, in PySCF, 2 runs (59 atoms): 1,451 to 2,262 s each on 32 vCPUs (AMD EPYC).", "a search of outer waters by a learned potential (OrbMol-v2, with a cheap continuum), with a closed-shell stand-in for the centre (59 atoms): 1,680 s on 32 vCPUs (AMD EPYC)."]}